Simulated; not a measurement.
{"material": "perovskite SrHfO₃, as a (110) film at −2% biaxial strain", "wanted": "its permittivity, soft modes and gap, as a capacitor's dielectric", "series": ["perovskite SrMO₃, as a (110) film at −2% biaxial strain: M changes", "perovskite SrHfO₃, as a (hkl) film at −2% biaxial strain: the film's plane changes", "perovskite SrHfO₃, as a (110) film under biaxial strain: the strain changes", "perovskite AHfO₃, as a (110) film at −2% biaxial strain: A changes"], "method": "Plane-wave PAW DFT in VASP 6.6.1 (a patched build, r10), at 0 K and without spin, in a neutral periodic cell, Sr₄Hf₄O₁₂. It has a cutoff of 600 eV, mostly the GW potentials, a correction for Pulay stress, and 16 k-points, moved a quarter of a step off Γ. The learned potential PET-MAD searched for distortions from 34 shaken starts, in 2 orientations, and PBEsol relaxed its lowest 3 minima and went on from the lowest. Each functional relaxed the atoms and the lattice itself, and went on downhill wherever a vibration at Γ was unstable, alone or with a strain, whose stiffness was taken from the learned potential. So only distortions with this cell's period were tried. The film is a bulk cell with no surfaces, which can stretch and shear out of its plane. Its strain is counted from the stress-free cell's lattice in the same functional, made cubic at its own volume, and is positive in tension. Force constants are by central differences: along all 57 directions in PBEsol, and along the soft and polar ones (10 in r²SCAN+rVV10 and 10 in the LDA) in the others, with PBEsol's between the rest. Optical permittivities and Born charges are by perturbation theory, which VASP doesn't have for meta-GGAs. So each permittivity that is labelled r²SCAN+rVV10 has that functional's structure and forces, but PBEsol's optical part and Born charges on that structure. For fields of 1 MV/cm, the atoms are relaxed at fixed strain under the field's forces on their zero-field Born charges, with the symmetry that the field leaves. Gaps are on a finer mesh through Γ. A hybrid's is for the r²SCAN+rVV10 structure, as PBEsol's gap there plus the hybrid's change from it on a coarse mesh. The dielectric-dependent hybrid is PBE0 with its share of exact exchange set to 1 over PBEsol's mean optical permittivity there.", "definitions": "Permittivities are relative and at fixed strain, for one domain with classical ions at 0 K, and have no part from moving walls, hopping defects or carriers. a, b and c are the conventional axes of the ideal perovskite structure, as this cell deforms them. Where it shears them, values along a, b and c are along the three perpendicular directions that lie nearest to them. A mean is a third of the trace. A numerical range is for every force constant being 0.1 eV/Å² stiffer or softer, and a permittivity is given as over a value where a direction that carries a dipole is too flat to resolve. The permittivity between two fields is the change in electric displacement over the change in field, each applied to the relaxed cell. An axis's soft mode is the lowest transverse vibration that gives at least a tenth of the ions' permittivity along it, or else the one that gives most. Where several give about a tenth, a slight change in the forces can change which that is. Even with no strain, a film's plane can split equal vibrations, and so their share. A negative frequency is an imaginary one. A polar distortion is one that allows a polarisation which the ions on their ideal sites wouldn't, and may be only a dopant's off-centring. Shifts are from the nearest ideal sites, less the anions' mean shift. Their polarisation has no part from the electrons, and includes that of the atoms that move around a dopant or vacancy, which isn't ferroelectricity. Space groups hold within 0.012 Å, and coordinations are Hoppe's effective ones. A cell's framework is the bonds of the cations on Hf's sites, up to 1.3 times each one's mean length. The cell counts as its phase while it keeps most of the ideal framework's bonds, gains few others, and keeps roughly its shape, so it may be tilted, distorted, or rebuilt around a dopant.", "known_errors": ["Against measurements, where the first method is judged by marks that were set beforehand. In these checks alone, a cell with any polar distortion counts as having a 1/ε of 0, since none of the measured crystals is ferroelectric.", "1/ε of zirconates, hafnates, scandates and like perovskites at room temperature, in r²SCAN+rVV10, PBEsol and the LDA: 22 values are off by a mean 10%, 13% and 11%, or with signs −2.5%, −8% and −2.3% (mark 20%). That passes.", "1/ε between undoped oxides or their axes, in r²SCAN+rVV10, PBEsol and the LDA: 20 changes are off by 23%, 24% and 26% of their mean size (mark 50%); the sign is right in 20, 20 and 20 of 20 (mark 80%). That passes. Scored again afterwards, with each polar cell's own permittivity: 20 changes are off by 24%, 26% and 26% of their mean size; the sign is right in 20, 19 and 20 of 20.", "Anatase's soft mode under strain, with no measurement on strained rutile, in r²SCAN+rVV10, PBEsol and the LDA: 3 changes are off by 113%, 121% and 62% of their mean size (mark 50%); the sign is right in 3, 3 and 3 of 3 (mark 100%). That misses.", "The permittivity in a field has no check against measurements for such oxides.", "Undoped oxides' soft modes at room temperature, in r²SCAN+rVV10, PBEsol and the LDA: 11 values are off by a mean 17%, 27% and 15%, or with signs −14%, −27% and −9% (mark 15%). That misses.", "Lattice constants from rutile to RuO₂, IrO₂ and SnO₂, in r²SCAN+rVV10, PBEsol and the LDA: 6 changes are off by 10%, 17% and 16% of their mean size (mark 20%); the sign is right in 6, 6 and 6 of 6 (mark 100%). That passes.", "Undoped oxides' lattice constants at room temperature, in r²SCAN+rVV10, PBEsol and the LDA: 12 values are off by a mean 0.2%, 0.3% and 1.2%, or with signs −0.2%, −0.3% and −1.2% (mark 0.5%). That passes.", "Undoped oxides' optical permittivity, which for the first method is PBEsol's on its structure, in r²SCAN+rVV10, PBEsol and the LDA: 7 values are off by a mean 15%, 16% and 15%, or with signs 15%, 16% and 15% (mark 10%). That misses.", "Undoped oxides' gaps, mostly optical ones, in HSE06, the dielectric-dependent hybrid, r²SCAN+rVV10, PBEsol and the LDA: 18 values are off by a mean 8%, 6%, 29%, 42% and 40%, or with signs −2.6%, 3.0%, −29%, −42% and −40% (mark 10%); 11 changes are off by 38%, 20%, 38%, 48% and 43% of their mean size (mark 50%); the sign is right in 10, 11, 10, 9 and 10 of 11 (mark 80%). That passes.", "A ferroelectric cell's permittivity is that of one frozen domain. So a dopant or strain that makes it more polar can lower it here, and yet raise it at room temperature, by bringing the Curie point nearer. No such permittivity has a check against measurements.", "A finer k-mesh moved a soft mode's force constant by up to 0.1 eV/Å² in rutile, anatase and SrTiO₃, which is about 3% of a permittivity of 100, and 30% of one of 1,000. Equivalent axes can differ by as much. Four cases were repeated whole on finer meshes, which moved their gaps by under 1%.", "In the first 63 repeats in Quantum ESPRESSO, with other potentials, PBEsol's 1/ε differed by a median 3%. Soft crystals differed more: KTaO₃'s permittivity was about 330 here and 2,500 there, and BaO's 109 and 75.", "The learned potential slightly favours polar forms. Of the first 135 cells that were searched again from another seed, two ended lower, by 1 and 4 meV per formula unit. "], "static_permittivity_normal_to_the_film": {"r²SCAN+rVV10": 28.0, "PBEsol": 29.8, "LDA": 27.7}, "static_permittivity_along_a_b_c": {"r²SCAN+rVV10": [25.1, 25.1, 21.3], "PBEsol": [27.0, 27.0, 23.1], "LDA": [25.4, 25.4, 22.0]}, "mean_static_permittivity": {"r²SCAN+rVV10": 23.8, "PBEsol": 25.7, "LDA": 24.2}, "principal_static_permittivities": {"r²SCAN+rVV10": [21.3, 22.1, 28.0], "PBEsol": [23.1, 24.2, 29.8], "LDA": [22.0, 23.1, 27.7]}, "optical_permittivity_along_a_b_c": {"PBEsol on the r²SCAN+rVV10 structure": [4.45, 4.45, 4.42], "PBEsol": [4.46, 4.46, 4.41], "LDA": [4.49, 4.49, 4.44]}, "normal to the film": {"static_permittivity's_numerical_range": {"r²SCAN+rVV10": [27.5, 28.6], "PBEsol": [29.2, 30.4], "LDA": [27.2, 28.2]}, "permittivity_between_fields_of_±1_MV_per_cm": {"r²SCAN+rVV10": 27.9, "PBEsol": 29.8, "LDA": 27.7}, "polarisation_gained_in_each_field_uC_per_cm2": {"r²SCAN+rVV10": [2.38, 2.38], "PBEsol": [2.55, 2.55], "LDA": [2.36, 2.36]}, "energy_stored_in_each_field_J_per_cm3": {"r²SCAN+rVV10": [1.2, 1.2], "PBEsol": [1.28, 1.28], "LDA": [1.18, 1.18]}}, "soft_mode_along_a_b_c_per_cm": {"r²SCAN+rVV10": [181, 181, 146], "PBEsol": [173, 173, 138], "LDA": [175, 175, 145]}, "its_share_of_the_ions'_permittivity": {"r²SCAN+rVV10": [0.14, 0.14, 0.17], "PBEsol": [0.17, 0.17, 0.18], "LDA": [0.18, 0.18, 0.16]}, "the_cell's_lowest_and_highest_optical_vibration_per_cm": {"PBEsol": [85, 829]}, "gap_eV": {"r²SCAN+rVV10": 4.86, "PBEsol": 4.25, "LDA": 4.21, "HSE06": 5.97, "dielectric-dependent hybrid": 6.49}, "dielectric-dependent_hybrid's_share_of_exact_exchange": 0.225, "space_group": {"r²SCAN+rVV10": "Pnma", "PBEsol": "Pnma", "LDA": "Pnma"}, "a_b_c_A": {"r²SCAN+rVV10": [4.069, 4.069, 3.994], "PBEsol": [4.067, 4.067, 3.99], "LDA": [4.035, 4.035, 3.956]}, "angles_deg": {"r²SCAN+rVV10": [90.0, 90.0, 87.9], "PBEsol": [90.0, 90.0, 87.8], "LDA": [90.0, 90.0, 87.8]}, "volume_per_formula_unit_A3": {"r²SCAN+rVV10": 66.09, "PBEsol": 65.96, "LDA": 64.35}, "mean_polar_shift_of_Hf_along_a_b_c_A": {"r²SCAN+rVV10": [0.0, 0.0, 0.0], "PBEsol": [0.0, 0.0, 0.0], "LDA": [0.0, 0.0, 0.0]}, "mean_angle_at_the_anions_that_join_octahedra_deg": {"r²SCAN+rVV10": 156.1, "PBEsol": 155.2, "LDA": 154.3}, "as_a_film": {"normal_along_a_b_c": [0.71, 0.71, 0.0], "mean_stress_in_the_plane_GPa": {"r²SCAN+rVV10": -6.7, "PBEsol": -6.0, "LDA": -6.3}, "energy_over_the_stress-free_cell_meV_per_formula_unit": {"r²SCAN+rVV10": 51.4, "PBEsol": 44.5, "LDA": 44.3}}, "what_explains_them_in_r²SCAN+rVV10": {"by_element": {"Sr": {"mean_bond_A": 2.636, "shortest_bond_A": 2.462, "coordination": 7.9, "largest_shift_A": 0.21, "mean_PBEsol_born_charge_along_a_b_c_e": [2.53, 2.53, 2.45]}, "Hf": {"mean_bond_A": 2.066, "shortest_bond_A": 2.046, "coordination": 6.0, "largest_shift_A": 0.0, "mean_PBEsol_born_charge_along_a_b_c_e": [5.68, 5.68, 5.79]}, "O": {"largest_shift_A": 0.44, "mean_PBEsol_born_charge_along_a_b_c_e": [-2.74, -2.74, -2.75]}}, "framework's_bonds": {"ideal": 24, "lost": 0, "new": 0}, "valence_edge": {"over_the_mean_potential_at_the_oxygen_cores_eV": 121.49, "elements'_shares": {"O": 0.93, "Hf": 0.06}}, "conduction_edge": {"over_the_mean_potential_at_the_oxygen_cores_eV": 126.34, "elements'_shares": {"Hf": 0.82, "Sr": 0.13, "O": 0.05}}}, "changes": {"from": "perovskite SrHfO₃, as a (110) film at 0% biaxial strain", "1000 over the static permittivity normal to the film": {"r²SCAN+rVV10": -0.3, "PBEsol": 1.0, "LDA": 1.3, "methods_agree_on_the_sign": "too close to tell"}, "1000 over the mean static permittivity": {"r²SCAN+rVV10": 5.7, "PBEsol": 5.8, "LDA": 5.7, "methods_agree_on_the_sign": "yes"}, "the permittivity between fields of ±1 MV/cm normal to the film": {"r²SCAN+rVV10": 0.1, "PBEsol": -0.9, "LDA": -0.9, "methods_agree_on_the_sign": "too close to tell"}, "the gap, in eV": {"r²SCAN+rVV10": 0.09, "PBEsol": 0.08, "LDA": 0.09, "HSE06": 0.12, "dielectric-dependent hybrid": 0.11, "methods_agree_on_the_sign": "yes"}}, "r²SCAN+rVV10_structure": {"cell_A": [[4.143, 4.143, 0.0], [3.994, -3.994, 0.0], [0.0, 0.0, -7.988]], "fractional_positions": {"Sr": "0.9656 0.9916 0.5000; 0.0344 0.0084 0.0000; 0.4656 0.5084 0.5000; 0.5344 0.4916 0.0000", "Hf": "0.0000 0.5000 0.7500; 0.0000 0.5000 0.2500; 0.5000 0.0000 0.7500; 0.5000 0.0000 0.2500", "O": "0.0193 0.4240 0.5000; 0.9807 0.5760 0.0000; 0.2831 0.2848 0.7894; 0.5193 0.0760 0.5000; 0.2831 0.2848 0.2106; 0.4807 0.9240 0.0000; 0.2169 0.7848 0.7106; 0.2169 0.7848 0.2894; 0.7831 0.2152 0.7894; 0.7169 0.7152 0.7106; 0.7831 0.2152 0.2106; 0.7169 0.7152 0.2894"}}, "run_times": ["a search with the learned potential PET-MAD, 2 runs (20 atoms): 61 to 63 s each on 16 vCPUs (AMD EPYC).", "PBEsol relaxation in VASP, 6 runs (20 atoms): 121 to 195 s each on 16 vCPUs (AMD EPYC, Intel Xeon).", "PBEsol forces on displaced atoms in VASP, 4 runs (20 atoms): 451 to 791 s each on 16 vCPUs (AMD EPYC, Intel Xeon).", "r²SCAN+rVV10 relaxation in VASP, 2 runs (20 atoms): 434 to 967 s each on 16 vCPUs (AMD EPYC).", "PBEsol permittivity and Born charges by perturbation theory in VASP, 3 runs (20 atoms): 369 to 544 s each on 16 vCPUs (AMD EPYC).", "r²SCAN+rVV10 forces on displaced atoms in VASP, 4 runs (20 atoms): 690 to 1,093 s each on 16 vCPUs (AMD EPYC).", "r²SCAN+rVV10 relaxation under constant forces in VASP (20 atoms): 874 s on 16 vCPUs (AMD EPYC).", "r²SCAN+rVV10 levels on a fine mesh in VASP (20 atoms): 412 s on 16 vCPUs (AMD EPYC).", "PBEsol relaxation under constant forces in VASP (20 atoms): 212 s on 16 vCPUs (AMD EPYC).", "PBEsol levels on a fine mesh in VASP, 3 runs (20 atoms): 182 to 229 s each on 16 vCPUs (AMD EPYC, Intel Xeon).", "LDA relaxation in VASP, 2 runs (20 atoms): 301 to 429 s each on 16 vCPUs (AMD EPYC).", "LDA forces on displaced atoms in VASP, 4 runs (20 atoms): 120 to 584 s each on 16 vCPUs (AMD EPYC).", "LDA permittivity and Born charges by perturbation theory in VASP (20 atoms): 455 s on 16 vCPUs (AMD EPYC).", "LDA relaxation under constant forces in VASP (20 atoms): 122 s on 16 vCPUs (Intel Xeon).", "LDA levels on a fine mesh in VASP (20 atoms): 193 s on 16 vCPUs (AMD EPYC).", "HSE06 single point in VASP, 2 runs (20 atoms): 622 to 683 s each on 32 vCPUs (AMD EPYC).", "dielectric-dependent hybrid single point in VASP (20 atoms): 1,174 s on 32 vCPUs (AMD EPYC)."]}